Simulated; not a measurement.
{"formula": "FeSi", "space_group": "P2_1/c", "property": "magnetic ground state among collinear orders", "method": {"name": "r²SCAN", "program": "dft", "known_error": "On metals of V to Ni other than oxides and halides in our tests, it told rightly whether a magnet has a net moment or is an antiferromagnet in 82 of 96, made strong magnets' net moments 14% too large on average, and gave moments to 13 of 22 that have no magnetic order. Its competing phases and elements may have used any of our builds. Put on one zero, their energies agreed within 0.13 meV per atom in nine of ten, but about one magnetic run in fifty ended in another state."}, "notes": ["The moments are spins alone, and a site's is that within a sphere whose radius is about 0.4 of its atom's shortest bond.", "r²SCAN puts the magnetic metals Cr, Fe and Co too low in energy beside many of their compounds, so one that has been made can seem unstable, most of all where that element is among its competing phases.", "Plain r²SCAN's moments in the antiferromagnetic metals that we tested were about right where the measured ones are large, but 1 to 2 μB too high where those are about 2 μB or less. Plain r²SCAN also gives moments, small or large, to many metals that have no magnetic order."], "caution": "Some of these results are doubtful; see the notes after them.", "structure": {"cell": {"a": 4.382, "b": 4.363, "c": 5.254, "beta": 119.31}, "sites": [["Fe", "4e", 0.1782, 0.1444, 0.3885], ["Si", "4e", 0.3234, 0.6478, 0.597]], "relaxed_in": "r²SCAN", "starting_structure": "a calculated one from the Alexandria database"}, "values": {"magnetic_order": "antiferromagnetic", "kind_of_order_is_decided_in_this_method": true, "net_moment_μB_per_formula_unit": 0.0, "site_moments_μB": {"Fe": [1.49, -1.49], "Si": [0.04, -0.04]}, "list_of_orders": [{"order": "the ground state's order (spins opposed in none of the Fe–Fe pairs at 2.62 Å, 1/3 at 2.72 Å and none at 2.75 Å)", "energy_meV_per_magnetic_atom": -8.0}, {"order": "parallel spins (1.1 μB on Fe)", "energy_meV_per_magnetic_atom": 0}, {"order": "spins opposed in none of the Fe–Fe pairs at 2.62 Å, 1/3 at 2.72 Å and half at 2.75 Å", "energy_meV_per_magnetic_atom": 16.3}, {"order": "spins opposed in none of the Fe–Fe pairs at 2.62 Å, 2/3 at 2.72 Å and half at 2.75 Å (0.7 to 1.4 μB on Fe)", "energy_meV_per_magnetic_atom": 48}, {"order": "spins opposed in all of the Fe–Fe pairs at 2.62 Å, 1/3 at 2.72 Å and all at 2.75 Å (0.8 μB on Fe)", "energy_meV_per_magnetic_atom": 92}]}, "measured": ["Measured on Fe50Si50 (phase not stated): saturation moment per atom 0.1 μB (5 K, disordered alloy, per Fe atom, magnetisation measurements)."], "ground_state": {"method": "r²SCAN", "program": "dft", "energy_above_hull_meV_per_atom": 45}, "notes_on_the_results": {"notes": ["By their coarse meshes of k-points, the list's energies can be several meV off.", "The crystal lies 45 meV per atom above another structure of this formula, one from the Materials Project in space group P2_13.", "Spins are parallel out to 2.68 Å, and opposed in 1/3 of the Fe–Fe pairs at 2.78 Å and in none at 3.80 Å. The spins form (100) layers 1.4 to 2.5 Å apart, two up and two down.", "This is the lowest state found from 19 collinear starts. The list's distances and energies, per Fe, are from rougher runs with fewer k-points, on the structure relaxed from parallel spins. With the two compared states relaxed and with the full k-points, this state lies 26 meV per Fe below parallel spins. The list leaves out further states, from +88 up.", "This order ends lower than in the list, after a relaxation that strains the crystal by up to 2.3% and shifts atoms by up to 0.06 Å."]}}